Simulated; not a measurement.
{"film": "amorphous Si₄O₅N₂", "gas": "CO₂", "method": "Plane-wave PAW DFT in VASP 6.6.1, at Γ, in fixed periodic cells with one neutral molecule or atom of the gas. The learned potential PET-MAD-S 1.6, with D3, proposed the sites and paths, and chose the optimiser's steps. Any structure here was then relaxed on r²SCAN+rVV10's own forces, with a cutoff of 400 eV and VASP's standard PAW datasets for most non-metals. Those settings also gave the vibrations, and leave multiple bonds such as N₂'s about 1% too long. Energies are single points at those structures, with more accurate datasets and a cutoff of 600 eV, in r²SCAN+rVV10, rev-vdW-DF2, PBE0-D3(BJ) and r²SCAN. The last lacks long-range dispersion, and any of them may prefer another site or path than the first's. Spin is assumed to be absent. Energies have no zero-point or thermal term, unless they say so.", "cells": "The film is modelled by 6 periodic cells, with no surface, which were chosen from 32 for a low energy, a wide gap and few dangling bonds. First learned NEP potentials quenched them from the melt at a median of about 4 K/ps and a chosen density, with springs against gas molecules, and the learned PET-MAD-S 1.6 annealed those. r²SCAN, in an earlier build of our DFT code, then aged each by keeping whichever of over 100 local disturbances lowered it, and r²SCAN+rVV10 relaxed it to zero stress. This case tried 5 of them, with their atoms relaxed again in VASP.", "check_against_measurements": "This case has no verdict of its own. r²SCAN+rVV10's medians, with zero-point energy, were compared with measurements by marks that were set beforehand. For He, Ne, H₂, O₂, Ar and N₂ in plain, melt-quenched amorphous SiO₂ they're 0.07 eV from silica glass's heats of solution on average, and five bind too strongly. That passes the mark of 0.1 eV, but is 64% of their mean size, so it shows little more than that they're small. SiO₂ of ordinary density that was built by bond switching does the same.", "known_errors": "These are in r²SCAN+rVV10, with percentages of the values' mean size. A case's cells scatter by 0.12 eV (33%) on average, as a standard deviation, so a median of five is itself rough. In cells of 22 films, nearly all of light elements, eight k-points, relaxing at the final settings, or single points in a second code (our DFT code) each moved the value by at most 0.006 eV (under 2%) on average, as did eight copies of the cell with one molecule, in the learned potential. A harder search from another seed found a site more than 0.05 eV lower in 1 of 30 cells, by 0.38 eV (57% of that one).", "film_alone": {"atoms_in_a_cell": {"N": 20, "O": 50, "Si": 40}, "density_g_per_cm3": 2.5, "median_gap_at_Γ_eV": {"r²SCAN+rVV10": 4.25, "rev-vdW-DF2": 3.69, "PBE0-D3(BJ)": 6.07, "r²SCAN": 4.33}}, "definitions": "A cell's energy of solution is that of moving one molecule or atom from the vacuum to the lowest site found in that cell, and is negative where it binds. The gas has to stay whole, with no new covalent bond, though it may bind to a metal's ion, and H₂O, NH₃, HF and H₂ to any cation. The potential relaxed it from dozens of starts in each cell, and r²SCAN+rVV10 from the lowest few of those. A real film also has rare sites that cells so small lack, which could hold the first of a gas more tightly. The gas's vibrations are harmonic, with the film held. One whose force constant is negative or under 0.05 eV/Å² is listed as soft, and is raised to that wherever it's used. The film's strain energy is that of its atoms as they stand, with the gas taken away, minus the relaxed film's. Two of the film's atoms count as bonded up to 0.33 Å beyond their covalent radii's sum, but not a metal to a metal, Si or Ge, nor two cations that only share an edge. A bond is listed as broken or made only if their distance also changes by more than 0.5 Å.", "cells_with_a_value": 5, "doubts": ["Some of these results are doubtful; see the notes after them."], "free_gas_in_r²SCAN+rVV10": {"bonds_Å": [1.168, 1.168], "wavenumbers_per_cm": [650, 650, 1350, 2420]}, "median_energy_of_solution_eV": {"r²SCAN+rVV10": -0.46, "rev-vdW-DF2": -0.27, "PBE0-D3(BJ)": -0.34, "r²SCAN": -0.08}, "methods_with_dispersion_agree": {"on_the_sign": true, "spread_eV": 0.19, "as_a_percent_of_r²SCAN+rVV10's": 41}, "r²SCAN+rVV10's_median_with_the_gas's_zero-point_energy_eV": -0.42, "by_cell": {"cell 1": {"energy_above_the_free_gas_eV": {"r²SCAN+rVV10": -0.54, "rev-vdW-DF2": -0.42, "PBE0-D3(BJ)": -0.45, "r²SCAN": -0.19}, "r²SCAN+rVV10": {"zero-point_energy_above_the_free_gas's_eV": 0.03, "gas's_wavenumbers_per_cm": [60, 90, 100, 110, 140, 630, 640, 1350, 2400], "gas's_bonds_Å": [1.168, 1.17], "nearest_contacts_Å": "C···O 2.86, C···O 2.88, C···O 2.90, O···O 2.95, O···Si 3.14, O···O 3.18", "gas's_Bader_charge": -0.02, "from_its_centre_to_the_untouched_film's_nearest_atom_Å": 2.87, "film's_largest_move_Å": "O 0.06", "film's_strain_energy_eV": 0.01, "film's_bonds_changed": "none", "gas's_atoms_from_its_centre_Å": "C 0.00 0.00 0.01; O 0.32 -1.02 -0.47; O -0.32 1.02 0.47", "film's_atoms_within_4_Å_of_that_centre": "O -1.50 -1.60 1.83; O 1.92 -0.21 2.15; O 0.08 1.13 -2.66; O 2.81 1.49 0.31; Si -1.96 -2.76 0.79; Si 2.72 1.18 1.89; O -2.49 0.64 2.44; N -2.54 -2.41 -0.80; N 1.23 3.26 -1.26; Si -1.12 0.53 -3.58; Si 1.15 2.37 -2.75; Si 2.77 2.53 -0.92; Si -2.29 -0.84 3.02; O -0.72 -3.77 0.72; O 1.85 2.39 2.49; O -0.24 1.10 3.76; N -2.01 -1.01 -3.23"}}, "cell 2": {"energy_above_the_free_gas_eV": {"r²SCAN+rVV10": -0.46, "rev-vdW-DF2": -0.27, "PBE0-D3(BJ)": -0.34, "r²SCAN": -0.08}, "r²SCAN+rVV10": {"zero-point_energy_above_the_free_gas's_eV": 0.04, "gas's_wavenumbers_per_cm": [70, 100, 110, 180, 190, 630, 640, 1350, 2410], "gas's_bonds_Å": [1.163, 1.174], "nearest_contacts_Å": "C···O 2.74, O···O 2.79, C···O 2.80, O···O 2.87, O···O 2.88, C···O 2.91", "gas's_Bader_charge": -0.03, "from_its_centre_to_the_untouched_film's_nearest_atom_Å": 2.7, "film's_largest_move_Å": "O 0.05", "film's_strain_energy_eV": 0.03, "film's_bonds_changed": "none", "gas's_atoms_from_its_centre_Å": "C 0.00 0.00 0.00; O 1.14 0.01 -0.26; O -1.14 -0.01 0.26", "film's_atoms_within_4_Å_of_that_centre": "O -1.11 0.62 -2.43; O 1.07 -1.39 2.19; O 0.28 2.52 -1.34; O 0.32 -2.84 -0.53; O -0.41 0.52 2.90; Si -0.12 1.84 -2.79; O -2.21 -2.68 0.28; Si 1.88 -2.88 -0.94; Si 0.56 -0.61 3.52; Si 2.62 -1.75 1.81; O 1.17 1.00 -3.29; O 1.99 -2.09 -2.36; Si -0.98 -3.68 -0.06; Si -1.86 -0.49 -3.32; O -2.94 -1.11 -2.30; N 2.98 -2.52 0.34; O 3.45 -0.35 1.83"}}, "cell 3": {"energy_above_the_free_gas_eV": {"r²SCAN+rVV10": -0.52, "rev-vdW-DF2": -0.41, "PBE0-D3(BJ)": -0.43, "r²SCAN": -0.15}, "r²SCAN+rVV10": {"zero-point_energy_above_the_free_gas's_eV": 0.03, "gas's_wavenumbers_per_cm": [40, 90, 100, 130, 150, 630, 630, 1350, 2400], "gas's_bonds_Å": [1.166, 1.172], "nearest_contacts_Å": "C···O 2.74, O···O 2.84, C···O 2.87, O···O 3.15, O···N 3.18, O···O 3.19", "gas's_Bader_charge": -0.03, "from_its_centre_to_the_untouched_film's_nearest_atom_Å": 2.72, "film's_largest_move_Å": "O 0.06", "film's_strain_energy_eV": 0.02, "film's_bonds_changed": "none", "gas's_atoms_from_its_centre_Å": "C 0.00 0.00 0.01; O -1.00 0.42 -0.43; O 1.00 -0.42 0.43", "film's_atoms_within_4_Å_of_that_centre": "O -0.53 1.29 2.36; O -1.25 -2.38 1.00; O 2.89 1.11 -1.03; N -0.10 -1.12 -3.15; Si -2.57 -2.35 0.04; O -2.19 -2.29 -1.50; O 1.25 1.12 -3.13; Si 0.88 1.52 3.15; N 0.48 -3.22 -1.60; Si 1.12 -2.21 -2.69; Si 2.65 0.52 -2.52; Si -2.10 1.68 2.63; N 1.85 2.51 2.18; N 2.62 -1.20 -2.49; Si -1.62 -1.84 -2.93; N -3.69 -1.07 0.37; O -2.88 0.29 2.65; O 1.75 0.19 3.52; O 1.17 -3.15 2.06; Si -0.33 -3.64 1.54; O -0.18 3.88 0.92"}}, "cell 4": {"energy_above_the_free_gas_eV": {"r²SCAN+rVV10": -0.4, "rev-vdW-DF2": -0.23, "PBE0-D3(BJ)": -0.26, "r²SCAN": 0.02}, "r²SCAN+rVV10": {"zero-point_energy_above_the_free_gas's_eV": 0.04, "gas's_wavenumbers_per_cm": [80, 150, 170, 180, 200, 610, 630, 1360, 2420], "gas's_bonds_Å": [1.167, 1.167], "nearest_contacts_Å": "C···O 2.62, O···O 2.69, O···O 2.77, O···O 2.82, O···Si 2.83, O···O 2.84", "gas's_Bader_charge": -0.04, "from_its_centre_to_the_untouched_film's_nearest_atom_Å": 2.55, "film's_largest_move_Å": "O 0.08", "film's_strain_energy_eV": 0.08, "film's_bonds_changed": "none", "gas's_atoms_from_its_centre_Å": "C 0.02 -0.01 0.00; O 0.23 0.00 1.14; O -0.24 0.00 -1.14", "film's_atoms_within_4_Å_of_that_centre": "O 1.46 2.17 -0.19; O 2.19 -1.32 -1.17; N -1.01 2.77 0.40; O -2.58 -0.76 1.32; Si 0.61 3.06 0.84; O 0.27 -2.70 1.94; O 2.61 -1.00 1.89; N -3.15 -0.11 -1.22; O -1.51 -2.50 -1.74; Si -3.63 0.15 0.45; Si 1.54 -1.98 2.68; Si 2.42 2.40 -1.47; Si -2.69 -1.44 -2.22; N 1.92 1.54 -2.91; Si -1.43 3.34 -1.19; O -1.30 -0.38 3.59; Si -2.36 2.71 1.49; O -0.98 1.27 -3.58; O 1.01 2.93 2.42"}}, "cell 5": {"energy_above_the_free_gas_eV": {"r²SCAN+rVV10": -0.36, "rev-vdW-DF2": -0.19, "PBE0-D3(BJ)": -0.23, "r²SCAN": 0.04}, "r²SCAN+rVV10": {"zero-point_energy_above_the_free_gas's_eV": 0.04, "gas's_wavenumbers_per_cm": [90, 100, 140, 160, 190, 620, 630, 1360, 2420], "gas's_bonds_Å": [1.166, 1.169], "nearest_contacts_Å": "C···O 2.68, O···O 2.70, C···O 2.73, C···O 2.77, O···O 2.91, C···O 2.91", "gas's_Bader_charge": -0.03, "from_its_centre_to_the_untouched_film's_nearest_atom_Å": 2.58, "film's_largest_move_Å": "O 0.10", "film's_strain_energy_eV": 0.04, "film's_bonds_changed": "none", "gas's_atoms_from_its_centre_Å": "C 0.00 0.01 0.00; O 0.53 -0.30 1.00; O -0.53 0.30 -1.00", "film's_atoms_within_4_Å_of_that_centre": "O 2.03 1.53 -0.83; O -2.01 -1.71 0.69; O 1.92 -1.06 -1.69; O -1.96 1.80 1.20; O -0.57 -2.93 -1.14; Si 2.52 0.43 -1.98; N -1.72 -0.32 3.03; O 0.04 3.18 -1.56; Si -2.00 -2.92 -0.40; Si 1.55 2.66 -1.93; Si -2.69 0.88 2.32; Si 2.57 -2.42 -1.00; O -2.83 -0.12 -2.35; Si -2.17 -1.86 2.33; O -2.69 2.22 -1.26; N 2.85 -2.28 0.69; Si -2.87 2.76 0.23"}}}, "notes_on_the_results": {"doubts": ["The gas broke up or bonded to the film in 31 of the learned potential's 1040 relaxations to a site. Those runs are left out. Many starts force it into tight places, so that share isn't a likelihood. Such a reaction could hold it more tightly, or carry it through in another form."]}, "run_times": ["r²SCAN+rVV10 relaxation and vibrations of the free gas, in VASP (3 atoms): 608 s on 16 vCPUs (Intel Xeon).", "single points in r²SCAN+rVV10, then rev-vdW-DF2, then r²SCAN, then PBE0-D3(BJ), in VASP, 16 runs (3 to 113 atoms): 222 to 1,789 s each on 16 vCPUs (AMD EPYC, Intel Xeon).", "r²SCAN+rVV10 relaxation of the film alone, in VASP, 10 runs (110 atoms): 214 to 505 s each on 16 vCPUs (AMD EPYC, Intel Xeon).", "the search for sites and paths with the learned potential PET-MAD-S 1.6, 5 runs (113 atoms): 1,668 to 5,095 s each on 16 vCPUs (Intel Xeon).", "r²SCAN+rVV10 relaxation of the gas at a site, in VASP, 16 runs (113 atoms): 187 to 519 s each on 16 vCPUs (AMD EPYC, Intel Xeon).", "r²SCAN+rVV10 search for the saddle at a top, in VASP, 11 runs (113 atoms): 393 to 701 s each on 16 vCPUs (AMD EPYC, Intel Xeon).", "r²SCAN+rVV10 relaxations from both sides of the highest top, in VASP, 5 runs (113 atoms): 681 to 2,910 s each on 16 vCPUs (Intel Xeon).", "single points in r²SCAN+rVV10, in VASP, 10 runs (110 atoms): 196 to 336 s each on 16 vCPUs (AMD EPYC, Intel Xeon).", "r²SCAN+rVV10 vibrations of the gas in the held film, in VASP, 10 runs (113 atoms): 931 to 7,777 s each on 16 vCPUs (AMD EPYC, Intel Xeon)."]}